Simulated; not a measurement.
{"formula": "CaMgSi2O6", "space_group": "C2/c", "property": "point defect", "of": {"defect": "Al on Si's site"}, "method": {"name": "r²SCAN supercell at one k-point, searched from several starting structures in PBEsol, corrected for its size, and set against HSE06's band edges", "program": "VASP 6.6.1, with our DFT code for the band edges and the permittivity, and pydefect 0.10.1 for the correction", "known_error": "Twenty-four acceptors' levels were 0.26 eV from measured ones on average, and mostly too deep; formation energies were 0.5 eV off for Schottky and Frenkel pairs, nearly all in halides, and a like calculation of neutral oxygen vacancies was 0.8 eV off."}, "notes": ["Charges from +3 to −1 were calculated, in a supercell of 80 atoms whose images lie 9.8 Å apart. There, at one mean-value k-point, away from Γ, VASP relaxed 15 defect structures with PBEsol, and then, with r²SCAN, the best at each charge that the defect held. A relaxation stops, often at its first step in the second functional, once it is predicted to gain under 4 meV more in the first or 8 meV in the second, and that gain is counted. One that runs out of steps may have up to 50 meV left. The size correction (after Kumagai and Oba) uses a static permittivity of 7.3 to 9.5 by axis.", "The remaining notes are on the crystal's structure and ground state.", "The gap in r²SCAN is typically 20 to 30% too narrow, by our tests."], "caution": "Some of these results are doubtful; see the notes after them.", "values": {"host_band_gap_eV": 7.01, "stable_charges": null, "transition_levels": [{"charges": "+2/+1", "above_valence_band_eV": null, "below_conduction_band_eV": null}, {"charges": "+1/0", "above_valence_band_eV": null, "below_conduction_band_eV": null}, {"charges": "0/-1", "above_valence_band_eV": 1.51, "below_conduction_band_eV": 5.49}], "formation_energy_with_fermi_level_at_valence_band_top_eV": {"+2": 0.84, "+1": null, "0": 1.96, "-1": 3.48}, "formation_energy_with_fermi_level_in_mid_gap_eV": -0.03, "growth_for_these_energies": {"favours_the_defect": "most", "chemical_potentials_from_elements_at_0_K_eV": {"Al": -6.8, "Si": -7.22}, "in_equilibrium_with": ["O₂ gas at 1000 K and 1 bar", "solid Mg₂SiO₄ from the Materials Project", "solid Ca₃Al₂Si₃O₁₂ from the Materials Project", "solid CaMgSiO₄ from the Materials Project"]}, "unpaired_electrons": {"+2": 1, "+1": 0, "0": 1, "-1": 0}, "capture_of_a_carrier": {"charge_before": 0, "captures": "electron", "zero_phonon_line_eV": 5.49, "relaxation_energy_eV": 1.26, "mean_phonon_energy_meV": 72, "huang_rhys_factor": 17.6, "classical_barrier_to_nonradiative_capture_eV": 3.54, "emission_peak_if_radiative_eV": 4.23, "emission_width_at_300_K_eV": 0.76}}, "structure": {"cell": {"a": 9.759, "b": 8.907, "c": 5.26, "beta": 105.98}, "sites": [["Ca", "4e", 0, 0.1993, 0.25], ["Mg", "4e", 0, 0.5913, 0.25], ["Si", "8f", 0.2136, 0.0935, 0.7691], ["O", "8f", 0.1157, 0.4123, 0.1425], ["O", "8f", 0.1382, 0.2505, 0.6798], ["O", "8f", 0.1494, 0.0174, 0.0028]], "relaxed_in": "r²SCAN", "starting_structure": "a measured one from the Crystallography Open Database"}, "ground_state": {"method": "r²SCAN", "program": "our DFT code", "energy_above_hull_meV_per_atom": 0, "magnetic_order": "none"}, "notes_on_the_results": {"notes": ["Aligned by the mean electrostatic potential, HSE06's valence-band top lies 0.84 eV below r²SCAN's, and its conduction-band bottom 0.22 eV above r²SCAN's, whose gap is 5.95 eV with the supercell's settings. Unless it is said below, a deep level stays put while those edges move, so its depth changes by that edge's shift.", "At a charge of −1, it has 4 O at 1.70 to 1.80 Å, where Si had 4 O at 1.59 to 1.69 Å. At a charge of 0, with one unpaired electron and 70% of the atoms' spin on one O, it has 4 O at 1.69 to 1.78 Å, where Si had 4 O at 1.59 to 1.69 Å. At a charge of +2, with one unpaired electron and 61% of the atoms' spin on one O, it has 4 O at 1.72 to 1.82 Å, where Si had 4 O at 1.59 to 1.69 Å (of which 1 O is now 2.34 Å away), and lies 1.3 Å off the site, and one O atom has moved 1.6 Å off its site, and two O have formed a bond of 1.42 Å.", "At a charge of 0 the defect can capture an electron from the conduction-band bottom, which frees 5.49 eV. The atoms then move, by 1.8 amu^½ Å in mass-weighted distance, and give 1.26 eV to phonons, so the emission peaks at 4.23 eV. Of that relaxation, 0.48 eV is the correction for the cell's size, mostly for the ions' polarisation beyond it. The motion and its forces are only those within the cell. By the forces that set off that motion, the phonons' mean energy is 72 meV, and so the Huang–Rhys factor is 18. That makes the band 0.71 eV wide at half its height in the cold, and 0.76 eV at 300 K. The two states' parabolas cross 3.5 eV up, which is the classical barrier to capture without light. Any error in HSE06's gap passes into these energies. Stiff modes rule the phonons' mean energy, so the Huang–Rhys factor is a lower bound. In our tests in GaN, this method's emission peaks were 0.15 to 0.9 eV too low.", "The closed shell at a charge of +1 came out unstable beside a stable open one, from whose structure it wasn't started. So a lower form or spin of it may have been missed, and its energy and levels aren't settled.", "These numbers aren't settled, and are only for information. The charges that came out stable are +2, 0 and −1. With the Fermi level at the valence-band top, the formation energy came out at 1.68 eV at a charge of +1. Counted from the valence-band top, the runs put the level (+2/0) at 0.56 eV.", "With the Fermi level at the valence-band top, the formation energy is 2.92 eV at a charge of +3. By these runs that charge is never stable, and in a larger cell the defect may not keep it.", "O₂ is taken as no richer than at 1000 K and 1 bar, and all else is at 0 K. With the Fermi level less than 3.53 eV below the conduction-band bottom its energy is below zero, so it would form until it had pushed the Fermi level back.", "Its structure at a charge of +1 isn't described here, and may differ by bonds that are broken or made. Only the nearest neighbours are listed, so longer bonds may be left out. HSE06 often makes so wide a gap too narrow, by a few tenths of an eV or, in the widest, by over 2 eV, so levels may lie further from one edge or both than is given, and one just inside the true gap may be missed. The edges' error also passes into the formation energies of charged states, and of those with a shallow or localised carrier.", "The remaining notes are on the crystal's structure and ground state.", "Learned potentials relaxed some other structures of this formula and put them higher, and DFT didn't calculate them, so one may still be lower."]}, "run_times": {"this_property": ["Our DFT code, r²SCAN single point (20 atoms, 45 k-points): 6 s on 4 vCPUs (AMD EPYC).", "Our DFT code, HSE06 single point (20 atoms, 30 k-points): 35 s on 16 vCPUs (AMD EPYC).", "Our DFT code, r²SCAN single point with band energies (20 atoms, 90 k-points, bands at 4 k-points): 21 s on 4 vCPUs (AMD EPYC).", "Our DFT code, r²SCAN DFPT Γ-point phonons, permittivity and Born charges with their ground state (20 atoms, 45 k-points, further k-points of its own for the field's response): 82 s on 16 vCPUs (Intel Xeon).", "pydefect, finite-size charge corrections, 18 runs: 2 to 5 s each on 4 vCPUs (AMD EPYC), summing to 56 s.", "Its runs, timed or not, include those on the perfect crystal, and any on an element, but not those behind its hull of competing phases."]}}